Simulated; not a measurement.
{"formula": "SrCuIrO6", "space_group": "C2", "property": "magnetic ground state among collinear orders", "method": {"name": "r²SCAN", "program": "The DFT code, and the DFT code for spin–orbit coupling, in r²SCAN's locally collinear form", "known_error": "On insulators without a U in our tests, it told rightly whether a magnet has a net moment or is an antiferromagnet in 124 of 135, missed measured ordered moments by 0.4 μB on average, and gave an order to 9 of 22 that really have none. Its competing phases and elements may have used any of our builds. Put on one zero, their energies agreed within 0.13 meV per atom in nine of ten, but about one magnetic run in fifty ended in another state."}, "notes": ["The moments are spins alone, and a site's is that within a sphere whose radius is about 0.4 of its atom's shortest bond. That holds only a third to three quarters of a 4d or 5d ion's spin.", "A label such as O1 counts that element's sites, in the structure's order.", "The values with spin–orbit coupling rest on a further run, with no atom moved and the spins started along c. All the others leave it out.", "r²SCAN binds monovalent Cu in oxides too weakly against divalent Cu and the metal, by about 0.1 eV for each Cu atom in our test against measurement. So it makes Cu₂O unstable against CuO and Cu, though the real one is stable.", "The magnetic orders were compared without spin–orbit coupling, which is strong on Ir, and can change which is lowest."], "caution": "Some of these results are doubtful; see the notes after them.", "structure": {"cell": {"a": 5.431, "b": 8.54, "c": 5.273, "beta": 94.79}, "sites": [["Sr", "2a", 0, 0, 0], ["Cu", "2b", 0, 0.6964, 0.5], ["Ir", "2b", 0, 0.3525, 0.5], ["O", "4c", 0.123, 0.5351, 0.6957], ["O", "4c", 0.158, 0.2349, 0.7426], ["O", "4c", 0.1948, 0.8456, 0.673]], "relaxed_in": "r²SCAN", "starting_structure": "a calculated one from the Alexandria database"}, "values": {"magnetic_order": "antiferromagnetic", "kind_of_order_is_decided_in_this_method": true, "net_moment_μB_per_formula_unit": 0.0, "site_moments_μB": {"Cu": [0.04, -0.04], "Ir": [0.55, -0.55], "O1": [0.16, -0.16, 0.1, -0.1], "O2": [0.16, -0.16], "O3": [0.1, -0.1]}, "with_spin_orbit": {"sizes_of_spin_moments_μB": {"Ir": 0.52, "O": {"from": 0.08, "to": 0.17}}}, "without_it_on_the_same_k_points": {"sizes_of_spin_moments_μB": {"Ir": 0.56, "O": {"from": 0.09, "to": 0.17}}}, "list_of_orders": [{"order": "the ground state's order (spins opposed in half of the Ir–Ir pairs at 5.06 Å and all at 5.28 Å)", "energy_meV_per_magnetic_atom": -12.5}, {"order": "spins opposed in half of the Ir–Ir pairs at 5.06 Å and half at 5.28 Å", "energy_meV_per_magnetic_atom": -9.9}, {"order": "spins opposed in half of the Ir–Ir pairs at 5.06 Å and none at 5.28 Å", "energy_meV_per_magnetic_atom": -6.5}, {"order": "spins opposed in none of the Ir–Ir pairs at 5.06 Å and all at 5.28 Å", "energy_meV_per_magnetic_atom": -5.8}, {"order": "parallel spins", "energy_meV_per_magnetic_atom": 0}, {"order": "spins opposed in all of the Ir–Ir pairs at 5.06 Å and all at 5.28 Å", "energy_meV_per_magnetic_atom": 9.5}]}, "ground_state": {"method": "r²SCAN", "program": "The DFT code, and the DFT code for spin–orbit coupling, in r²SCAN's locally collinear form", "energy_above_hull_meV_per_atom": 83}, "notes_on_the_results": {"notes": ["By their coarse meshes of k-points, the list's energies can be several meV off.", "Spins are opposed in half of the Ir–Ir pairs at 5.06 Å and in all at 5.27 Å. The spins form alternating (1 1 −1) layers, 3.6 Å apart.", "This is the lowest state found from eight collinear starts. The list's distances and energies, per Ir, are from rougher runs with fewer k-points, on the structure relaxed from parallel spins. With the two compared states relaxed and with the full k-points, this state lies 13.6 meV per Ir below parallel spins. The list leaves out further states, from +15.7 up.", "Without a U, the gap in r²SCAN of a compound with moments on an open d shell can be several times too narrow.", "The two runs' gaps are 0.47 eV with the coupling and 0.55 eV without it, and the gap that is given adds that change to the ground state's own. The spins' common axis was held where it started, and another may be lower in energy.", "With spin–orbit coupling, Ir's spin density can point many ways within each atom, and r²SCAN has no unique form for that. The run with it takes the locally collinear form, which follows the spin's direction at each point. The gap and Ir's spin can depend strongly on that choice, and on the code. The projected form, which is the DFT code's default and takes only the spin along one axis, tends to give narrower gaps, and the multicollinear form wider ones. None is known to be the most accurate.", "The integral of the spin density's size, whatever its direction, is 1.95 μB per formula unit with the coupling and 2.04 without it."]}}